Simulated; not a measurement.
{"formula": "K2S2", "space_group": "P-62m", "property": "Pockels effect", "method": {"name": "r²SCAN perturbation theory for χ⁽²⁾, the Raman tensors and the Born charges, and r²SCAN+rVV10 finite displacements for the vibrations at Γ, in a clamped cell at 0 K and at low optical frequency", "program": "The DFT code, with our own scripts for combining those by Veithen, Gonze and Ghosez's formula", "known_error": "In our tests on ten bulk crystals with gaps over 1.5 eV in r²SCAN, a main entry was typically 16% from the measured one and 0.6 to 1.3 times it, but three or four times off against films of AlN and GaN, and other entries were rougher."}, "notes": ["r is in Voigt's notation, with x along a and z along c. Symmetry gives the entries that aren't listed, and all change sign in the inverted crystal.", "Each largest value is over all polarisations of the light and directions of the field. The field's sense, which isn't given, is the one that makes r positive, and its parts' signs follow that.", "A field E changes the refractive index n by −n³rE/2.", "The remaining notes are on the crystal's structure and ground state.", "The gap in r²SCAN+rVV10 is typically 20 to 30% too narrow, by our tests."], "values": {"largest_r_pm_per_V": 0.02, "largest_n3r_pm_per_V": 0.08, "largest_n3r_over_the_permittivity_along_the_field_pm_per_V": 0.02, "of_the_largest_r": {"light_polarised": "along a", "field": "along a", "electrons_part_pm_per_V": -0.06, "ions_part_pm_per_V": 0.07, "clamped_permittivity_along_the_field": 4.61, "vibrations_that_give_most": [{"frequency_cm-1": 124, "part_pm_per_V": 0.27, "kinetic_energy": "89% on K and 11% on S"}, {"frequency_cm-1": 179, "part_pm_per_V": -0.15, "kinetic_energy": "54% on S and 46% on K"}, {"frequency_cm-1": 185, "part_pm_per_V": -0.1, "kinetic_energy": "50% on S and 50% on K"}]}, "r_pm_per_V": {"r11": -0.02}, "electrons_parts_pm_per_V": {"r11": 0.06}, "ions_parts_pm_per_V": {"r11": -0.07}, "refractive_indices_for_light_polarised": {"across c": 1.655, "along c": 1.88}}, "structure": {"cell": {"a": 8.45, "c": 5.779}, "sites": [["K", "3f", 0.3074, 0, 0], ["K", "3g", 0.6422, 0, 0.5], ["S", "2e", 0, 0, 0.3164], ["S", "4h", "1/3", "2/3", 0.185]], "relaxed_in": "r²SCAN+rVV10", "starting_structure": "a calculated one from the Materials Project"}, "ground_state": {"method": "r²SCAN+rVV10", "program": "dft", "energy_above_hull_meV_per_atom": 0, "magnetic_order": "none"}, "notes_on_the_results": {"notes": ["The electrons' response keeps r²SCAN's own gap, which is about 1.8 eV on its k-mesh, though a mesh can miss the band edges. The cell is clamped, as above its acoustic resonances, so the part that a piezoelectric strain adds is left out.", "The product n³r is largest for about the same light and field as r.", "The ratio of n³r to the clamped permittivity along the field is largest for about the same light and field as r."]}, "run_times": {"this_property": ["r²SCAN DFPT Raman tensors and χ⁽²⁾ with their ground state (12 atoms, 36 k-points, 175-point k-mesh for the density and further k-points of its own for the field's response): 1.7 min on 16 vCPUs (Intel Xeon).", "r²SCAN+rVV10 finite-difference Γ-point phonons with their ground state (12 atoms, 80 k-points): 43 s on 16 vCPUs (AMD EPYC).", "r²SCAN DFPT permittivity and Born charges with their ground state (12 atoms, 80 k-points, further k-points of its own for the field's response): 20 s on 16 vCPUs (AMD EPYC).", "Together these used 44 vCPU-minutes."]}}